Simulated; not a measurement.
{"subject": "Diffusion of one Zn adatom on Fe(100)", "series": ["Adatoms on Fe(100), in which the adatom changes", "Zn adatoms on metals' bcc (100) faces, in which the substrate's metal changes"], "method": {"RPBE": "Plane-wave PAW in the DFT code, with a cutoff of 420 eV (the middle of a smooth one), 3 × 3 k-points centred on Γ, Gaussian smearing of 0.15 eV extrapolated to zero, and a dipole correction. Spin is collinear, with a free moment. Each site and saddle is converged to 0.03 eV/Å on DFT's own forces, and each saddle's DFT curvature along its path is negative or nearly zero, unless a doubt says otherwise. Forces had an SCF tolerance of 1e-6 eV an atom, which is looser than the default. Each energy had the default, and the program's search for lower electronic states. In a magnetic slab that search keeps the order of the slab's moments.", "r²SCAN+rVV10": "Converged in the same way at its own lattice constant (-0.2%), with a cutoff of 510 eV. Its points began at RPBE's, and it had no search of its own for other sites or paths.", "search": "The learned potential PET-OMat-S v1.0.0, corrected to this case's 25 RPBE points, proposed the structures. From 5 unlike places it found 2 sites and traced 2 paths between sites, and 2 exchanges with one surface atom, of which DFT followed the lowest if it came within about 0.6 eV of the hops. Every energy here is DFT's, but which sites a saddle joins, and the stability of each point in other directions, rest on that corrected potential.", "left_out": "The energies have no zero-point or thermal part, and no spin–orbit coupling. The cell is neutral, and the surface has no defects but those named."}, "known_errors": ["Against 87 measured barriers on flat faces, mostly of metals, r²SCAN+rVV10's median error is 26% (0.08 eV), more often too high than too low, which misses our mark of 20%. Between cases that share an adatom or a substrate and differ by over 0.1 eV, it has the right order in 169 of 186 pairs, with a mean error of 47% of the mean difference. The measurements have errors too, and those of different laboratories sometimes differ severalfold. On the 67 that all three have, the median errors are 25% in r²SCAN+rVV10, 26% in PBEsol and 19% in RPBE.", "Against 26 measured adsorption energies of metal atoms, nearly all on metals, r²SCAN+rVV10's median error is 26% (0.53 eV; always guessing the measured median gives 15%), and it binds too strongly in 21. That misses our mark of 10%.", "A harder search from other starts, begun on another potential, was made for 24 random cases of this sort. It changed none of 31 barriers by over 0.03 eV, and 2 more had a value in only one of the searches. Rearranged structures are only met by chance, and it met one over 0.1 eV below the usual search's lowest in 1 of those cases. In one its lowest site was 1.6 eV (20%) higher.", "In 15 random cases on flat metals, two more layers with a finer k-mesh and more vacuum changed barriers by a mean of 0.01 eV (2% of their mean size) and at most 0.03 eV, and adsorption energies by a mean of 0.04 eV (1% or less of their mean size) and at most 0.14 eV. In 1 case the larger cell gave no barrier. In one more the two cells' lowest sites were unlike structures, 2.8 eV apart.", "In 11 random cases on flat metals, a wider cell changed barriers by a mean of 0.01 eV (3% of their mean size) and at most 0.07 eV, and adsorption energies by a mean of 0.04 eV (1% of their mean size) and at most 0.11 eV. In one more the two cells' lowest sites were unlike structures, 1.1 eV apart."], "meanings": "An adsorption energy is from the clean slab and the free atom, and is negative where the atom binds. A barrier for hopping is the highest saddle on the lowest route that was found from the adatom's lowest site to a copy of it, less that site's energy. A structure counts as rearranged, and not as a site, if an atom of the slab has left its place, or if the adatom lies over 2 Å below where it would touch the slab from above (by covalent radii). In an exchange the adatom takes a surface atom's place, and that atom becomes the adatom. Its barrier also counts from the lowest site.", "energies_eV": {"barrier for hopping, in the easiest direction": {"RPBE": 0.265, "r²SCAN+rVV10": 0.561}, "barrier for exchange with a surface atom": {"RPBE": 0.608, "r²SCAN+rVV10": 0.883}, "adsorption energy": {"RPBE": -0.876, "r²SCAN+rVV10": -1.579}}, "rates_per_second": {"about": "At 25, 100, 250 and 400 °C, for crossing one copy of that saddle from the site that its barrier counts from, by transition-state theory with no tunnelling or recrossing. Every method takes RPBE's prefactors, which treat the adatom alone, on a held slab, as a quantum harmonic oscillator. The prefactors haven't been checked against measurements, and an error of 0.1 eV in a barrier changes a rate 49-fold at 25 °C and 5.6-fold at 400 °C.", "hopping, in the easiest direction": {"prefactor": "8.4e12, 8.3e12, 8.3e12, 8.2e12 (from vibrations of 3.4, 3.4 and 3.6 THz at the site, and 1.5 and 3.4 THz across the saddle)", "RPBE": "2.8e8, 2.2e9, 2.3e10, 8.5e10", "r²SCAN+rVV10": "2.8e3, 2.2e5, 3.3e7, 5.2e8"}, "exchange with a surface atom": {"prefactor": "8.4e12, 8.3e12, 8.3e12, 8.2e12 (assumed to be that for hopping in the easiest direction, so these rates may be tenfold off or more)", "RPBE": "4.4e2, 5.1e4, 1.1e7, 2.3e8", "r²SCAN+rVV10": "1.0e-2, 9.9e0, 2.6e4, 2.0e6"}}, "routes_in_RPBE": {"barrier for hopping, in the easiest direction": "Routes of this height span the whole plane. On the corrected potential one of them has 1 move, of 2.9 Å, and advances by (0.0, -2.9) Å.", "barrier for exchange with a surface atom": "On the corrected potential the Fe atom that is pushed out ends 4.1 Å from where the adatom was."}, "sites_and_saddles_in_RPBE": {"lowest site": {"place": "a fourfold hollow", "nearest_neighbours_A": "4 Fe at 2.56, 1 Fe at 2.77", "height_over_the_clean_slab's_outermost_atom_A": 1.4, "most_displaced_atom_of_the_slab": "Fe, by 0.12 Å", "adatom's_Bader_charge_e": -0.14, "adatom's_Hirshfeld_moment_muB_along_the_top_layer's": -0.13, "change_in_the_work_function_eV": 0.15, "atoms_around_the_adatom_A": "Zn 0.00 0.00 0.00; Fe -1.51 1.51 -1.40; Fe 1.52 1.50 -1.40; Fe -1.50 -1.53 -1.40; Fe 1.51 -1.52 -1.40; Fe 0.00 -0.01 -2.77; Fe 0.01 2.87 -2.81; Fe -2.87 -0.01 -2.81; Fe 2.88 -0.01 -2.81; Fe 0.01 -2.89 -2.82"}, "saddle of the hop": {"energy_over_the_lowest_site_eV": 0.265, "place": "a bridge", "nearest_neighbours_A": "1 Fe at 2.57, 1 Fe at 2.58", "height_over_the_clean_slab's_outermost_atom_A": 2.27, "most_displaced_atom_of_the_slab": "Fe, by 0.14 Å", "adatom's_Bader_charge_e": -0.04, "adatom's_Hirshfeld_moment_muB_along_the_top_layer's": 0.13, "change_in_the_work_function_eV": 0.01, "adatom's_rough_share_of_the_motion_along_the_path": 0.98, "atoms_around_the_adatom_A": "Zn 0.00 0.00 0.00; Fe 1.30 0.00 -2.22; Fe -1.31 0.00 -2.22; Fe 1.41 -2.75 -2.25; Fe 1.41 2.76 -2.25; Fe -1.42 -2.76 -2.26; Fe -1.42 2.76 -2.26; Fe -0.01 -1.42 -3.75; Fe -0.01 1.43 -3.75"}, "saddle of the exchange": {"energy_over_the_lowest_site_eV": 0.608, "nearest_neighbours_A": "1 Fe at 2.50, 3 Fe at 2.54, 1 Fe at 2.83", "height_over_the_clean_slab's_outermost_atom_A": 0.97, "most_displaced_atom_of_the_slab": "Fe, by 1.47 Å, with its neighbours 1 Fe at 2.36, 2 Fe at 2.40, 1 Zn at 2.50, 1 Fe at 2.65 Å", "adatom's_Bader_charge_e": -0.12, "adatom's_Hirshfeld_moment_muB_along_the_top_layer's": -0.02, "change_in_the_work_function_eV": 0.15, "adatom's_rough_share_of_the_motion_along_the_path": 0.36, "atoms_around_the_adatom_A": "Zn 0.00 0.00 0.00; Fe -1.76 -1.76 -0.24; Fe 0.55 0.55 -2.41; Fe 2.17 -0.88 -0.97; Fe -0.88 2.17 -0.97; Fe 1.88 1.89 -0.94; Fe -2.24 0.51 -2.30; Fe 0.51 -2.24 -2.30; Fe -0.85 -3.87 -0.94; Fe -3.87 -0.85 -0.94; Fe -2.29 -2.29 -2.48; Fe -0.86 -0.86 -3.91"}, "end of the exchange": {"nearest_neighbours_A": "1 Fe at 2.51, 1 Fe at 2.53, 2 Fe at 2.61, 1 Fe at 2.66, 2 Fe at 2.81, 2 Fe at 2.95", "height_over_the_clean_slab's_outermost_atom_A": 0.22, "most_displaced_atom_of_the_slab": "Fe, by 2.53 Å, with its neighbours 1 Fe at 2.36, 2 Fe at 2.40, 1 Zn at 2.51, 1 Fe at 2.77 Å", "place": "in the place of the atom that it pushed out", "adatom's_Bader_charge_e": -0.03, "adatom's_Hirshfeld_moment_muB_along_the_top_layer's": -0.08, "change_in_the_work_function_eV": 0.0, "atoms_around_the_adatom_A": "Zn 0.00 0.00 0.00; Fe -1.58 -1.58 1.15; Fe 1.36 1.36 -1.64; Fe 1.36 -1.50 -1.64; Fe -1.50 1.36 -1.64; Fe -1.49 -1.49 -1.62; Fe 2.79 -0.08 -0.24; Fe -0.08 2.80 -0.24; Fe -0.11 -2.94 -0.18; Fe -2.94 -0.11 -0.18; Fe -0.07 -0.07 -3.13; Fe 2.78 2.78 -0.25; Fe 2.78 -2.92 -0.24; Fe -2.92 2.78 -0.24; Fe -2.95 -2.95 -0.19; Fe 2.79 -0.07 -3.12; Fe -0.07 2.79 -3.12"}}, "clean_surface": {"work_function_eV": {"RPBE": 3.71, "r²SCAN+rVV10": 3.82}, "top_layer's_d_band_centre_from_the_Fermi_level_eV": {"RPBE": {"Fe": -1.15}}, "largest_Hirshfeld_moment_of_an_atom_muB": {"RPBE": 3.12, "r²SCAN+rVV10": 3.29}}, "free_atom": {"moment_muB": {"RPBE": 0.0, "r²SCAN+rVV10": 0.0}}, "run_times": ["r²SCAN+rVV10 relaxation of a bulk metal in the DFT code (1 atoms): 10 s on 8 vCPUs (AMD EPYC).", "r²SCAN+rVV10 relaxation of a clean slab (96 atoms): 678 s on 16 vCPUs (AMD EPYC).", "RPBE relaxation of a bulk metal in the DFT code (1 atoms): 7 s on 8 vCPUs (AMD EPYC).", "RPBE relaxation of a clean slab, 2 runs (96 atoms): 72 to 321 s each on 16 vCPUs (AMD EPYC).", "search for sites and paths on the learned potential PET-OMat-S v1.0.0 (97 atoms): 75 s on 8 vCPUs (Intel Xeon).", "RPBE single points that steer the search in the DFT code, 6 runs (97 atoms): 11 to 23 s each on one H100.", "search for sites and paths on the learned potential PET-OMat-S v1.0.0, corrected to the DFT points so far, 3 runs (97 atoms): 185 to 315 s each on 8 vCPUs (AMD EPYC, Intel Xeon).", "RPBE points that settle a minimum, and its search for lower states, in the DFT code, 2 runs (97 atoms): 36 to 89 s each on one H100.", "RPBE points that settle a saddle, and its search for lower states, in the DFT code, 2 runs (97 atoms): 56 to 61 s each on one H100.", "RPBE single point of a clean slab, with the search for lower states, in the DFT code (96 atoms): 370 s on 16 vCPUs (AMD EPYC).", "RPBE states of a free atom in the DFT code (1 atoms): 7 s on 8 vCPUs (AMD EPYC).", "RPBE single points for the adatom's vibrations in the DFT code, 2 runs (97 atoms): 34 to 38 s each on one H100.", "r²SCAN+rVV10 single point of a clean slab, with the search for lower states, in the DFT code (96 atoms): 722 s on 16 vCPUs (AMD EPYC).", "r²SCAN+rVV10 states of a free atom in the DFT code (1 atoms): 29 s on 8 vCPUs (AMD EPYC).", "r²SCAN+rVV10 points that settle a minimum, and its search for lower states, in the DFT code (97 atoms): 56 s on one H100.", "r²SCAN+rVV10 points that settle a saddle, and its search for lower states, in the DFT code, 2 runs (97 atoms): 80 to 97 s each on one H100."]}